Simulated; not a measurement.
{"formula": "CaF2", "space_group": "Pnma", "property": "point defect", "of": {"defect": "S on F's site", "site": ["F", "4c", 0.479, 0.25, 0.8355]}, "method": {"name": "r²SCAN supercell at one k-point, searched from several starting structures in PBEsol, relaxed in VASP, given its energies by single points in our DFT code, corrected for its size, and set against HSE06's band edges", "program": "VASP 6.6.1 for the supercells' structures, with our DFT code for their energies, our DFT code for the band edges and the permittivity, and pydefect 0.10.1 for the correction", "known_error": "Twenty-four acceptors' levels were 0.26 eV from measured ones on average, and mostly too deep; formation energies were 0.5 eV off for Schottky and Frenkel pairs, nearly all in halides, and a like calculation of neutral oxygen vacancies was 0.8 eV off. All those tests but the oxygen vacancies' had VASP's energies for the supercells, and not our DFT code's. The cells weren't relaxed again in our DFT code, which would usually change the energies only slightly. A capture's relaxation and emission peak are more sensitive to that."}, "notes": ["The remaining notes are on the crystal's structure and ground state.", "A real form can lie above another if it is made at high pressure or temperature. DFT can also misrank two forms, as r²SCAN puts rutile above anatase, and hcp Co above bcc.", "The gap of a halide in r²SCAN is typically 25 to 35% too narrow, by our tests."], "caution": "Some of these results are doubtful; see the notes after them.", "values": {"host_band_gap_eV": 10.02, "stable_charges": [3, 2, 1, 0, -1], "further_charges_may_be_stable": true, "transition_levels": [{"charges": "+3/+2", "above_valence_band_eV": 2.49, "below_conduction_band_eV": 7.53}, {"charges": "+2/+1", "above_valence_band_eV": 2.61, "below_conduction_band_eV": 7.41}, {"charges": "+1/0", "above_valence_band_eV": 3.47, "below_conduction_band_eV": 6.55}, {"charges": "0/-1", "above_valence_band_eV": 4.58, "below_conduction_band_eV": 5.44}], "formation_energy_with_fermi_level_at_valence_band_top_eV": {"+3": null, "+2": -3.2, "+1": null, "0": 2.87, "-1": 7.45}, "formation_energy_with_fermi_level_in_mid_gap_eV": 2.44, "growth_for_these_energies": {"favours_the_defect": "most", "chemical_potentials_from_elements_at_0_K_eV": {"S": 0.0, "F": -3.85}, "in_equilibrium_with": ["elemental S", "solid CaS from the Materials Project"]}, "unpaired_electrons": {"+3": null, "+2": 1, "+1": null, "0": 1, "-1": 0}, "capture_of_a_carrier": {"charge_before": 0, "captures": "electron", "zero_phonon_line_eV": 5.44, "relaxation_energy_eV": 1.43, "mean_phonon_energy_meV": 48, "huang_rhys_factor": 29.8, "classical_barrier_to_nonradiative_capture_eV": 2.8, "emission_peak_if_radiative_eV": 4.01, "emission_width_at_300_K_eV": 0.72}}, "structure": {"cell": {"a": 5.927, "b": 3.563, "c": 6.972}, "sites": [["Ca", "4c", 0.2492, 0.25, 0.111], ["F", "4c", 0.3573, 0.25, 0.426], ["F", "4c", 0.479, 0.25, 0.8355]], "relaxed_in": "r²SCAN", "starting_structure": "a calculated one from the Materials Project"}, "ground_state": {"method": "r²SCAN", "program": "our DFT code", "energy_above_hull_meV_per_atom": 35, "magnetic_order": "none"}, "notes_on_the_results": {"notes": ["Charges from +3 to −1 were calculated, in a supercell of 72 atoms whose images lie 9.8 Å apart. There, at one mean-value k-point, away from Γ, VASP relaxed 17 defect structures with PBEsol, and then, with r²SCAN, the best at each charge that the defect held. A relaxation stops, often at its first step in the second functional, once it is predicted to gain under 4 meV more in the first or 8 meV in the second, and that gain is counted. One that runs out of steps may have up to 50 meV left. The size correction (after Kumagai and Oba) uses a static permittivity of 10.0 to 11.6 by axis. Of two sites it is on the one that is lowest at a charge of −1, by 0.82 eV in PBEsol. Its other charges were started only there, and on another site its levels may differ.", "Aligned by the mean electrostatic potential, HSE06's valence-band top lies 1.04 eV below r²SCAN's, and its conduction-band bottom 0.25 eV above r²SCAN's, whose gap is 8.73 eV with the supercell's settings. Unless it is said below, a deep level stays put while those edges move, so its depth changes by that edge's shift.", "The formation energies and levels are from single points in our DFT code with r²SCAN, at the same k-point, on the structures that VASP relaxed: the perfect cell's and the defect's at charges of +3, +2, +1, 0 and −1. The elements' energies are our DFT code's too, as the chemical potentials are. The structures, the spins, the orbitals that decide which states count and the relaxation that follows a capture are VASP's. So are r²SCAN's own gap and band edges above, and the energy by which the perfect crystal traps a carrier, which therefore compares only roughly with the energies here.", "At a charge of −1, it has 5 Ca at 2.58 to 2.68 Å and 6 F at 2.85 to 2.98 Å, where F had 5 Ca at 2.35 to 2.73 Å and 6 F at 2.73 to 2.94 Å. At a charge of 0, with one unpaired electron and 76% of the atoms' spin on one S, it has 5 Ca at 2.66 to 2.74 Å and 10 F at 2.70 to 3.24 Å, where F had 5 Ca at 2.35 to 2.73 Å and 10 F at 2.73 to 3.19 Å. At a charge of +1, it has 4 F at 1.95 to 2.87 Å and 2 Ca at 2.65 to 2.76 Å, where F had 5 Ca at 2.35 to 2.73 Å and 5 F at 2.73 to 2.79 Å (of which 3 Ca are now 2.72 to 2.98 Å away and 1 F is now 3.09 Å away), and lies 0.3 Å off the site, and one F atom has moved 0.9 Å towards the defect's site. At a charge of +2, with one unpaired electron and 68% of the atoms' spin on one S, it has 4 F at 1.85 to 2.56 Å and 2 Ca at 2.68 to 2.81 Å, where F had 5 Ca at 2.35 to 2.73 Å and 5 F at 2.73 to 2.79 Å (of which 3 Ca are now 2.82 to 3.12 Å away and 1 F is now 3.13 Å away), and lies 0.4 Å off the site, and one F atom has moved 1.0 Å towards the defect's site. At a charge of +3, it has 4 F at 1.80 to 2.04 Å and 2 Ca at 2.74 Å, where F had 5 Ca at 2.35 to 2.73 Å and 5 F at 2.73 to 2.79 Å (of which 3 Ca are now 2.94 to 3.03 Å away and 1 F is now 3.18 Å away), and lies 0.5 Å off the site, and 3 F atoms have moved 0.7 to 0.9 Å towards the defect's site.", "At a charge of 0 the defect can capture an electron from the conduction-band bottom, which frees 5.44 eV. The atoms then move, by 2.4 amu^½ Å in mass-weighted distance, and give 1.43 eV to phonons, so the emission peaks at 4.01 eV. Of that relaxation, 0.66 eV is the correction for the cell's size, mostly for the ions' polarisation beyond it. The motion and its forces are only those within the cell. By the forces that set off that motion, the phonons' mean energy is 48 meV, and so the Huang–Rhys factor is 30. That makes the band 0.62 eV wide at half its height in the cold, and 0.72 eV at 300 K. The two states' parabolas cross 2.8 eV up, which is the classical barrier to capture without light. Any error in HSE06's gap passes into these energies. Stiff modes rule the phonons' mean energy, so the Huang–Rhys factor is a lower bound. The electron is taken from its band's edge, though by this method it first traps itself in this crystal, by 0.62 eV, which would lower the zero-phonon line by as much. In our tests in GaN, this method's emission peaks were 0.15 to 0.9 eV too low.", "F₂ is taken as no richer than at 1000 K and 1 bar, and all else is at 0 K. With the Fermi level near enough to the valence-band top, or less than 2.57 eV below the conduction-band bottom, its energy is below zero, so it would form until it had pushed the Fermi level back.", "The size correction reaches 2.2 eV, so the energy at a charge of +3 is less sure. The charge +2 is stable by only 0.06 eV, which is within this method's error, so it may not be stable at all. No charge more positive than +3 was calculated, though it may reach one, so a level may be missing, and the formation energy too high. Only the nearest neighbours are listed, so longer bonds may be left out. HSE06 often makes so wide a gap too narrow, by a few tenths of an eV or, in the widest, by over 2 eV, so levels may lie further from one edge or both than is given, and one just inside the true gap may be missed. The edges' error also passes into the formation energies of charged states, and of those with a shallow or localised carrier.", "With two or more holes, this defect may have a lower structure than the search found, since the atoms around it can then bond or move in more ways than were tried. So the values that this is likeliest to change aren't given, and the others are for the structures that were found.", "The remaining notes are on the crystal's structure and ground state.", "The crystal lies 35 meV per atom above another structure of this formula, a measured one (COD 2300449) in space group Fm-3m."]}, "run_times": {"this_property": ["Our DFT code, r²SCAN single point, 7 runs: from 6 s (12 atoms, 60 k-points) to 69 s (72 atoms, 1 k-point, spin-polarised) on 4 vCPUs, summing to 4.1 min.", "Our DFT code, HSE06 single point (12 atoms, 32 k-points): 14 s on 16 vCPUs (AMD EPYC).", "Our DFT code, r²SCAN single point with band energies (12 atoms, 160 k-points, bands at 4 k-points): 9 s on 4 vCPUs (AMD EPYC).", "Our DFT code, r²SCAN DFPT Γ-point phonons, permittivity and Born charges with their ground state (12 atoms, 60 k-points, further k-points of its own for the field's response): 15 s on 16 vCPUs (AMD EPYC).", "pydefect, finite-size charge corrections, 20 runs: 2 to 3 s each on 4 vCPUs, summing to 45 s.", "Its runs, timed or not, include those on the perfect crystal, and any on an element, but not those behind its hull of competing phases."]}}